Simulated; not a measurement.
{"formula": "Zn2GeS4", "space_group": "I-42m", "property": "Seebeck coefficient against doping and temperature", "of": {"carriers": "electrons"}, "method": {"name": "Boltzmann equation at a constant relaxation time, on HSE06's bands with spin–orbit coupling, as our own script fitted them to its levels and r²SCAN's", "program": "The DFT code and BoltzTraP2 26.3.1", "known_error": "In our only tests with gaps over 1 eV in r²SCAN, on three oxides and TiCoSb, whose gaps reach 2.2 eV, it fell short of all 14 measured coefficients, typically by a third."}, "notes": ["BoltzTraP2 interpolated the bands from 226 k-points that symmetry leaves distinct, and misses further points near the edges by about 1 meV.", "Each mass is that of one parabolic band with as many electrons and the same conductivity or Seebeck coefficient.", "The values without an axis are for grains of all orientations side by side.", "While one sign of carrier conducts, the coefficient depends on how the relaxation time changes with energy, and not on its length. The second set of values has scattering in proportion to the density of states, which in doped crystals missed measurements by more, nearly always falling short, and sometimes had the wrong sign.", "Doping only moves the Fermi level in the static crystal's bands, which is crude at 10²¹ per cm³. Phonon drag and polarons are left out, and whether the crystal can be so doped or so heated isn't calculated.", "The remaining notes are on the crystal's structure and ground state.", "The gap in r²SCAN is typically 20 to 30% too narrow, by our tests."], "structure": {"cell": {"a": 5.456, "c": 9.988}, "sites": [["Zn", "4d", 0, 0.5, 0.25], ["Ge", "2a", 0, 0, 0], ["S", "8i", 0.2445, 0.2445, 0.1179]], "relaxed_in": "r²SCAN", "starting_structure": "a calculated one from the Materials Project"}, "values": {"net_doping_per_cm3": [1e+18, 1e+19, 1e+20, 1e+21], "seebeck_coefficient_microvolt_per_K": {"300 K": [-348, -170, -100, -57], "600 K": [-519, -331, -196, -103], "900 K": [-645, -450, -274, -136]}, "seebeck_coefficient_with_scattering_by_density_of_states_microvolt_per_K": {"300 K": [-285, -108, 34, 2], "600 K": [-393, -200, -34, 19], "900 K": [-486, -289, -106, 8]}, "seebeck_coefficient_by_axis_microvolt_per_K": {"a": {"300 K": [-348, -170, -102, -63], "600 K": [-524, -337, -204, -112], "900 K": [-656, -460, -284, -146]}, "c": {"300 K": [-348, -169, -94, -31], "600 K": [-504, -314, -171, -63], "900 K": [-609, -414, -235, -90]}}, "conductivity_over_relaxation_time_1e18_per_ohm_m_s": {"300 K": [0.086, 0.82, 5.6, 28], "600 K": [0.058, 0.55, 4.3, 25], "900 K": [0.036, 0.36, 3.2, 22]}, "conductivity_over_relaxation_time_by_axis_1e18_per_ohm_m_s": {"a": {"300 K": [0.094, 0.9, 6.1, 34], "600 K": [0.064, 0.61, 4.9, 31], "900 K": [0.042, 0.41, 3.7, 27]}, "c": {"300 K": [0.07, 0.67, 4.5, 17], "600 K": [0.045, 0.43, 3.2, 14], "900 K": [0.025, 0.25, 2.1, 11]}}, "fermi_level_above_the_conduction_band_bottom_eV": {"300 K": [-0.04, 0.04, 0.16, 0.31], "600 K": [-0.16, -0.04, 0.11, 0.29], "900 K": [-0.34, -0.16, 0.03, 0.25]}, "conductivity_mass_in_electron_masses": {"300 K": [0.33, 0.34, 0.51, 1.0], "600 K": [0.49, 0.51, 0.65, 1.1], "900 K": [0.78, 0.79, 0.88, 1.3]}, "seebeck_mass_in_electron_masses": {"300 K": [0.32, 0.34, 0.77, 1.9], "600 K": [0.61, 0.65, 1.0, 1.9], "900 K": [1.1, 1.1, 1.3, 1.8]}, "highest_power_factor_over_relaxation_time_1e10_W_per_m_K2_s": {"300 K": 9.7, "600 K": 27, "900 K": 41}, "doping_at_that_power_factor_per_cm3": {"300 K": 5e+20, "600 K": 7e+20, "900 K": 8e+20}, "seebeck_coefficient_at_that_power_factor_microvolt_per_K": {"300 K": -73, "600 K": -116, "900 K": -147}, "with_a_coefficient_of_at_least_100_microvolt_per_K": {"highest_power_factor_over_relaxation_time_1e10_W_per_m_K2_s": {"300 K": 5.4}, "doping_at_that_power_factor_per_cm3": {"300 K": 1e+20}, "seebeck_coefficient_at_that_power_factor_microvolt_per_K": {"300 K": -100}}, "gap_of_these_bands_eV": 3.6}, "ground_state": {"method": "r²SCAN", "program": "dft", "energy_above_hull_meV_per_atom": 7, "magnetic_order": "none"}, "notes_on_the_results": {"notes": ["The bands are r²SCAN's, corrected by a fit to HSE06's own levels at 56 k-points. Near the edges the fit misses a point that is left out of it by about 4 meV, on average.", "The bands have a gap of 3.60 eV, against a gap of 2.94 eV in r²SCAN with spin–orbit coupling.", "Within 0.3 eV of their bottom, the conduction bands have minima at Γ (one valley), at the zone-boundary point k = (0, 0, 1) (one valley, 0.15 eV higher) and at the zone-boundary point k = (0.5, 0.5, 0) (2 valleys, 0.19 eV higher). Here k is in the reciprocal axes of the conventional cell. Valleys with a barrier of under 15 meV between them count as one.", "The highest power factor is sought among the dopings of 10¹⁷ to 10²¹ per cm³ that give the coefficient the carriers' own sign, and leave the Fermi level within 0.5 eV of the gap. At 300 K its coefficient is under 100 μV/K in size, so the carriers' own conduction of heat would leave a poor thermoelectric."]}, "run_times": {"this_property": ["r²SCAN+SOC single point with band energies, 3 runs (7 atoms, 75 k-points): from 9 s (bands at 30 k-points) to 18 s (bands at 133 k-points) on 16 vCPUs (AMD EPYC), summing to 45 s.", "r²SCAN+SOC single point with band energies (7 atoms, 75 k-points, bands at 8 k-points): 10 s on 4 vCPUs (AMD EPYC).", "Gaussian-process model of a hybrid's correction to the bands, 3 runs: 1 to 2 s each on 4 vCPUs (AMD EPYC), summing to 4 s.", "HSE06+SOC single point with band energies, 2 runs (7 atoms, 32 k-points, light settings): 62 s (bands at 20 k-points) and 92 s (bands at 28 k-points) on 16 vCPUs (AMD EPYC).", "BoltzTraP2, band interpolation and Boltzmann transport (7 atoms, 16 bands, 226 irreducible k-points): 6 s on 4 vCPUs (AMD EPYC).", "BoltzTraP2, band interpolation and search for valleys (7 atoms, 16 bands, 226 irreducible k-points): 3 s on 4 vCPUs (AMD EPYC).", "Together these used 55 vCPU-minutes."]}}